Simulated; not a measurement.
{"formula": "RbMg4BiSb2", "space_group": "P4/mmm", "property": "band gap", "method": {"name": "HSE06, without phonons or spin–orbit coupling, but for the values that name the coupling", "program": "dft", "known_error": "In our tests on 56 compounds of Tl, Pb or Bi, HSE06 without spin–orbit coupling missed the measured gap by 0.5 eV on average, and was usually too wide."}, "notes": ["HSE06's band edges were sought on its k-mesh, at points where the ground state's bands lie at or near their edges, and where its own levels pointed to a narrower gap. So a place that symmetry doesn't fix is usually taken from those bands, and is only rough.", "The change that spin–orbit coupling makes to the gap is from HSE06 made self-consistent with it.", "In our tests on 16 gaps under 4 eV, HSE06 with the coupling was 0.2 eV narrower than measured on average, and it can be 1 eV narrower in an ionic crystal.", "Coordinates of k are in the reciprocal axes of the conventional cell."], "values": {"band_gap_eV": 1.04, "gap_type": "indirect", "valence_top_at": "near k = (0.08, 0.08, 0)", "conduction_bottom_at": "M", "least_direct_gap_eV": 1.56, "least_direct_gap_at": "Γ", "band_gap_with_spin_orbit_eV": 0.81, "least_direct_gap_with_spin_orbit_eV": 1.28}, "structure": {"cell": {"a": 4.726, "c": 11.241}, "sites": [["Rb", "1a", 0, 0, 0], ["Mg", "4i", 0, 0.5, 0.3332], ["Bi", "1b", 0, 0, 0.5], ["Sb", "2h", 0.5, 0.5, 0.1963]], "relaxed_in": "r²SCAN+rVV10", "starting_structure": "a calculated one from the Open Quantum Materials Database"}, "ground_state": {"method": "r²SCAN+rVV10", "program": "dft", "energy_above_hull_meV_per_atom": 19, "band_gap_eV": 0.85, "band_gap_with_spin_orbit_eV": 0.65, "magnetic_order": "none"}, "run_times": {"this_property": ["HSE06 single point with band energies, 2 runs (8 atoms, bands at 2 k-points): 7 s (16 k-points) and 19 s (64 k-points) on 16 vCPUs.", "HSE06+SOC single point with band energies (8 atoms, 16 k-points, bands at 2 k-points): 29 s on 16 vCPUs (AMD EPYC).", "Together these used 15 vCPU-minutes."]}}